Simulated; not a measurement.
{"formula": "As", "space_group": "R-3m", "property": "the elastic constants, and the bulk, shear and Young's moduli", "method": {"name": "small strains, starting from the crystal as relaxed in OFR2", "program": "VASP 6.6.1", "run_in": "OFR2", "as_run": ["VASP strained the relaxed crystal, in OFR2."], "by_quantity": ["bulk modulus: OFR2, Hill's mean"], "in_general": "The cell is strained slightly along each independent direction, its atoms are relaxed, and the elastic constants are read from the stresses, in the ground state's own method and magnetic order. The moduli are Hill's means for a dense polycrystal at 0 K. They say how a perfect crystal gives at first, and nothing of when it yields or breaks. Our DFT code, VASP or ABINIT gives the forces and stresses, and our own scripts fit the constants to them. Outside our DFT code they also relax the atoms, and they correct VASP's stress for its cutoff."}, "notes": ["VASP strained the relaxed crystal, in OFR2."], "caution": "Some of these results are doubtful; see the notes after them.", "values": {"bulk_modulus_in_GPa": 50, "shear_modulus_in_GPa": 36, "Young's_modulus_in_GPa": 87}, "structure": {"cell": {"a": 3.769, "c": 10.333}, "sites": [["As", "6c", 0, 0, 0.2284]], "relaxed_in": "OFR2", "starting_structure": "a measured one from the Crystallography Open Database"}, "notes_on_the_results": {"notes": ["Elastic constants in GPa (atoms relaxed under strains of about 2%, x along a and y in the plane of a and b): C₁₁ = 140, C₁₂ = 40.0, C₁₃ = 27.9, C₃₃ = 45.4, C₄₄ = 46.5, C₁₄ = −27.4.", "A polycrystal, by Hill's mean: bulk modulus 49.5 GPa, shear modulus 36.3 GPa, Young's modulus 87.5 GPa, Poisson's ratio 0.21. The crystal is so anisotropic that the mean is only a rough guide, since Reuss's and Voigt's bounds put the bulk modulus between 41.6 and 57.5 GPa and the shear modulus between 28.6 and 43.9 GPa."]}, "run_times": {"this_calculation": ["The learned potential PET-OMat, finite-difference Hessian to precondition DFT's relaxation, 4 runs (2 atoms): 13 s each on 4 vCPUs (AMD EPYC), summing to 52 s.", "VASP, OFR2 relaxation in a fixed cell for the elastic constants, 4 runs (2 atoms, 22×22×22 k-mesh): from 4.7 min (3 steps) to 9.5 min (4 steps) on 32 vCPUs, summing to 28 min.", "Together these used 15 vCPU-hours."]}}